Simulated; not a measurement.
{"formula": "Bi2AsS2", "space_group": "C2/m", "property": "vacancy", "of": {"defect": "As vacancy", "charge": 0}, "method": {"name": "r²SCAN+rVV10 supercell, relaxed in a fixed cell", "program": "dft", "known_error": "In 25 pure metals the vacancy's energy was 0.3 eV from the measured one on average and up to 1.1 eV off, and five vacancies other than O's in compounds with a gap were 0.2 to 1.1 eV too low; no alloy or metallic compound was checked, and of magnetic compounds only two oxides, whose O vacancies were 0.3 and 0.9 eV too high."}, "notes": ["It is in a supercell of 60 atoms that repeats every 10.8 Å.", "Only the neutral defect was calculated, though in a crystal with a gap a charged one may cost less.", "The values leave out spin–orbit coupling.", "The remaining notes are on the crystal's structure and ground state.", "Without spin–orbit coupling, the gap in r²SCAN+rVV10 of a compound of Pb, Bi or Po can be far wider than the real one, as it is in PbTe and Bi₂Te₃.", "With spin–orbit coupling a gap in r²SCAN+rVV10 is usually too narrow, so it needn't be nearer the real one than the gap without."], "caution": "Some of these results are doubtful; see the notes after them.", "values": {"formation_energy_with_its_atom_put_in_its_element_eV": 1.42, "the_same_with_no_atom_moved_eV": 2.08, "element_as": "grey As (space group R-3m)", "change_of_net_moment_muB": 1.0}, "structure": {"cell": {"a": 10.841, "b": 4.057, "c": 12.699, "beta": 112.94}, "sites": [["Bi", "4i", 0.087, 0, 0.3975], ["Bi", "4i", 0.2736, 0, 0.8331], ["As", "4i", 0.1152, 0, 0.0088], ["S", "4i", 0.3317, 0, 0.4211], ["S", "4i", 0.4737, 0, 0.7634]], "relaxed_in": "r²SCAN+rVV10", "starting_structure": "a calculated one, made by putting other elements into a structure from the Materials Project or the Crystallography Open Database and relaxing it with the learned potential PET-OMat"}, "ground_state": {"method": "r²SCAN+rVV10", "program": "dft", "energy_above_hull_meV_per_atom": 15, "magnetic_order": "none"}, "notes_on_the_results": {"notes": ["Relaxing moves the nearest atoms: 1 As by 0.05 Å inwards; 2 Bi by between 0.87 Å inwards and 0.09 Å outwards. The only distance that shortens by 0.4 Å or more, to under 3.6 Å, is As–Bi, from 4.05 to 2.85 Å.", "The crystal's gap in r²SCAN+rVV10 is 0.45 eV, and the vacancy leaves no level deep in it, and no free electrons or holes.", "A learned potential (PET-OMat) gave DFT its first guess. It also pushed the atoms around this vacancy to look for other minima, and the lowest that it reached in that way led DFT to the form that counts. Such a search can miss a still lower one. Also relaxed: the same site from its first guess, 0.35 eV higher (its largest move is Bi's 0.48 Å, its shortest new contact is As–Bi at 3.17 Å and its highest filled level lies about 0.1 eV above the valence band).", "The crystal lies above a mixture that has elemental As, so As's chemical potential in it may be above the element's, which would raise the energy by as much."]}, "run_times": {"this_property": ["The learned potential PET-OMat, relaxations of a supercell with a vacancy (59 atoms, 1 defect position): 43 s on 16 vCPUs (AMD EPYC).", "r²SCAN+rVV10 relaxation in a fixed cell, 7 runs (6 k-points): from 36 s (59 atoms, spin-polarised, 2 steps) to 92 s (59 atoms, spin-polarised, 6 steps) on 16 vCPUs (AMD EPYC), summing to 5.8 min.", "r²SCAN+rVV10 single point, 9 runs: from 10 s (10 atoms, 216 k-points) to 2.8 min (59 atoms, 36 k-points, spin-polarised) on 16 vCPUs (AMD EPYC), summing to 7.1 min.", "r²SCAN+rVV10 single point (10 atoms, 36 k-points): 8 s on 4 vCPUs (AMD EPYC).", "Together these used 3.6 vCPU-hours.", "Its runs, timed or not, include those on the perfect crystal, but not any shared ones behind its element's energy."]}}